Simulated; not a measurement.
{"formula": "TmMn2Ge2", "space_group": "I4/mmm", "property": "altermagnetism and spin splitting", "method": {"name": "r²SCAN", "program": "our DFT code", "known_error": "Its classing of a given order agreed with a second analysis for all 137 antiferromagnets in our tests, so it is as sure as the calculated order and structure."}, "notes": ["In the calculated order, spins are opposed in all of the Mn–Mn pairs at 2.85 Å and in none at 4.03 Å. The real crystal's pattern can be another.", "The class leaves out the moments of the 4f electrons that are held in the core, and so holds only while those have no order of their own.", "The remaining notes are on the crystal's structure and ground state.", "Tm is calculated as trivalent, with its 4f electrons held in the core, so their moment and levels are left out. Its PAW file is pslibrary's, regenerated with an added f projector that was set by agreement with VASP.", "r²SCAN can give a metal moments that are too large, or that the real one lacks, and can choose the wrong order.", "r²SCAN's large moments on Mn made several metals' volumes over 5% too large in our tests."], "caution": "The crystal's structure or ground state is in some doubt; see the notes after the results.", "values": {"is_altermagnet_without_4f_moments": false, "largest_spin_moment_within_a_sphere_without_4f_moments_μB": 3.46}, "structure": {"cell": {"a": 4.033, "c": 10.839}, "sites": [["Tm", "2a", 0, 0, 0], ["Mn", "4d", 0, 0.5, 0.25], ["Ge", "4e", 0, 0, 0.3854]], "relaxed_in": "r²SCAN", "starting_structure": "a calculated one from the Materials Project"}, "ground_state": {"method": "r²SCAN", "program": "our DFT code", "energy_above_hull_meV_per_atom": 0, "magnetic_order_without_4f_moments": "antiferromagnetic"}, "notes_on_the_results": {"notes": ["It isn't an altermagnet, since a translation takes one spin's atoms to the other's, which makes the two spins' bands the same at every k-point. None of the orders that were searched is one.", "The remaining notes are on the crystal's structure and ground state.", "In its magnetic order, a distortion shifts atoms by up to 0.03 Å, which is averaged out in the structure that is given."]}}